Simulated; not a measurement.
{"formula": "P4S3", "space_group": "Pnma", "property": "relaxed structure and ground state", "method": {"name": "BEEF-vdW", "program": "VASP 6.6.1", "in_general": "The crystal is relaxed with density functional theory in VASP, a plane-wave PAW code, using BEEF-vdW, a nonlocal van der Waals functional that was trained on molecules, solids and surfaces, with spin. DFT starts from a learned potential's guess (PET-MAD or PET-OMat) where that lies near the starting structure, and from the starting structure too where the guess goes far. A few collinear magnetic orders are tried wherever a moment survives, and the relaxation keeps the starting symmetry unless such an order lowers it. All this is at 0 K, for perfectly ordered crystals, without zero-point energy, spin–orbit coupling or a Hubbard U. VASP gives the energies, forces and stresses, and our own optimiser moves the atoms and the cell, with the stress corrected for the finite cutoff."}, "structure": {"cell": {"a": 11.376, "b": 10.341, "c": 14.411}, "sites": [["P", "4c", 0.0291, 0.25, 0.0092], ["P", "4c", 0.0812, 0.25, 0.235], ["P", "4c", 0.2078, 0.25, 0.6708], ["P", "4c", 0.4734, 0.25, 0.9654], ["P", "8d", 0.0596, 0.1411, 0.7394], ["P", "8d", 0.2243, 0.1409, 0.1601], ["S", "4c", 0.1599, 0.25, 0.5294], ["S", "4c", 0.4414, 0.25, 0.3608], ["S", "8d", 0.0523, 0.5934, 0.3719], ["S", "8d", 0.1471, 0.0936, 0.0318]], "relaxed_in": "BEEF-vdW", "starting_structure": "a calculated one from the Materials Project", "before_relaxation": {"space_group": "Pnma", "cell": {"a": 10.702, "b": 9.864, "c": 14.258}, "sites": [["P", "4c", 0.0228, 0.25, 0.0097], ["P", "4c", 0.0797, 0.25, 0.2358], ["P", "4c", 0.208, 0.25, 0.6789], ["P", "4c", 0.4683, 0.25, 0.965], ["P", "8d", 0.048, 0.137, 0.7428], ["P", "8d", 0.2301, 0.1366, 0.16], ["S", "4c", 0.1651, 0.25, 0.5357], ["S", "4c", 0.4315, 0.25, 0.3595], ["S", "8d", 0.0634, 0.5868, 0.3724], ["S", "8d", 0.1475, 0.0875, 0.0318]]}}, "values": {"volume_Å3_per_atom": 30.27, "density_g_per_cm3": 1.72, "formation_energy_eV_per_atom": -0.173, "band_gap_eV": 2.84, "least_direct_gap_eV": 2.84, "magnetic_order": "none"}, "notes_on_the_results": {"notes": ["Relaxed P₄S₃: space group Pnma, 56 atoms in the primitive cell, 30.27 Å³ per atom, 1.72 g/cm³", "Neighbours: P1 and P4 have 3 S at 2.12 to 2.13 Å. P2, P3, P5 and P6 have 1 S at 2.10 to 2.11 Å and 2 P at 2.25 to 2.26 Å. S1, S2, S3 and S4 have 2 P at 2.10 to 2.13 Å (103° apart).", "The strongest bonds, judged by their lengths, form separate P₄S₃ groups, and the shortest contact between those is P–S at 3.97 Å.", "DFT ends in this structure both from the starting structure and from a learned potential's guess.", "Formation energy: −0.173 eV per atom, from black P (space group Cmce; measured enthalpies usually start from red P or else from white P, which lies higher) and orthorhombic S₈ (space group Fddd).", "Magnetism: no moments survive from a start with parallel spins.", "Band gap (BEEF-vdW): 2.84 eV, direct, at Γ. The valence bands are as high at the zone-boundary point k = (0, 0.5, 0), to within 0.01 eV. Here k is in the reciprocal axes of the conventional cell."]}, "run_times": {"this_calculation": ["The learned potential PET-MAD, first guess at the structure, which DFT may not use (56 atoms): 13 s on 4 vCPUs (Intel Xeon).", "VASP, BEEF-vdW single point, 2 runs (56 atoms, 4 k-points, spin-polarised, light settings): 4.7 to 5.0 min each on 32 vCPUs (AMD EPYC).", "The learned potential PET-OMat, finite-difference Hessian to precondition DFT's relaxation, 5 runs (56 atoms): 10 to 20 s each on 4 vCPUs (Intel Xeon), summing to 66 s.", "VASP, BEEF-vdW relaxation, 5 runs (56 atoms): from 6.0 min (2 k-points, 3 steps) to 38 min (4 k-points, 10 steps) on 32 vCPUs, summing to 1.8 h.", "VASP, BEEF-vdW single point with band energies (56 atoms, 8 k-points, bands at 41 k-points): 19 min on 32 vCPUs (AMD EPYC).", "Together these used 72 vCPU-hours."]}}